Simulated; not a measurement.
{"formula": "Pt3Zn4", "space_group": "R-3m", "property": "optical response and colour of a metal", "method": {"name": "r²SCAN", "program": "dft", "known_error": "In our tests on 21 metals, its reflectance near 633 nm missed the measured one by 4 percentage points in the median, but by 19 to 28 in copper, TiN and AuAl₂, and in an earlier test by 38 in VN."}, "notes": ["The spectrum is that of independent particles, without local fields or spin–orbit coupling. The free electrons' damping isn't calculated, but taken as 0.1 eV. The transitions between bands are smeared by 0.1 eV, and their lifetimes, which would smooth peaks and dips, are left out.", "A reflectance is a flat surface's at normal incidence, and the colour is that of its mirror reflection in daylight. They and ε are means over polarisations. The film is free-standing and has that mean ε, and the sunlight is AM1.5G. The sphere is far smaller than the wavelength, and a value for a range is a mean over photon energy.", "The lowest plasmon is taken as the first energy at which ε₁ rises through zero with an ε₂ under 2, or under 5 if that zero is sharp. The strongest peak of energy loss can lie far higher. Over 8 eV ε₁ often grazes zero, so the plasmon can be many eV wide, and another zero could have counted. Its energy hasn't been tested against measurement."], "values": {"unscreened_plasma_energy_of_free_electrons_eV": 6.35, "least_unscreened_plasma_energy_over_polarisations_eV": 5.81, "polarisation_of_plasmon_and_onset": "across c", "lowest_plasmon_eV": 13.41, "interband_onset_eV": null, "reflectance_percent": {"450 nm": 58, "550 nm": 58, "633 nm": 62, "650 nm": 62}, "permittivity_at_633_nm": {"ε1": -8.3, "ε2": 15}, "interband_ε2": {"0.5 eV": 65, "0.75 eV": 65, "1 eV": 31, "1.25 eV": 20, "1.5 eV": 14, "2 eV": 14, "3 eV": 8.6, "5 eV": 5.7}, "plasmonic_quality_−ε1/ε2_at_633_nm": 0.55, "colour_CIELAB": {"L*": 82, "a*": 1, "b*": 2, "C*": 2}, "sunlight_absorbed_by_an_opaque_piece_percent": 30, "daylight_through_a_10_nm_film_percent": 30, "width_of_hyperbolic_range_eV": 0.0, "absorption_of_a_small_sphere_in_water_um2_per_um3": {"400 to 700 nm": 22, "700 to 1350 nm": 4.3}, "mean_interband_ε2_from_800_to_2500_nm": 38}, "structure": {"cell": {"a": 4.279, "c": 20.323}, "sites": [["Pt", "3a", 0, 0, 0], ["Pt", "6c", 0, 0, 0.2536], ["Zn", "6c", 0, 0, 0.1298], ["Zn", "6c", 0, 0, 0.3859]], "relaxed_in": "r²SCAN", "starting_structure": "a calculated one from the Alexandria database"}, "ground_state": {"method": "r²SCAN", "program": "dft", "energy_above_hull_meV_per_atom": 64, "magnetic_order": "none"}, "notes_on_the_results": {"notes": ["The free electrons' plasma energy is 6.35 eV (6.6 across c and 5.8 along c). The plasmon is given for light polarised across c, where the crystal conducts best. That polarisation's ε₁ first rises through zero at 3.91 eV, but with an ε₂ of 5.7 that is too damped to count as a plasmon. The lowest zero that is sharp, or has little loss, is the plasmon at 13.41 eV.", "Up to 8 eV, the mean ε₂ of the transitions between bands has a local peak of 7.2 at 4.5 eV. For light polarised across c, the ε₂ of the transitions between bands is already over 1 at 0.3 eV, the lowest energy that is looked at, so no onset is given. A clear window, in which it stays under 1 just above the plasmon, is looked for only where the plasmon lies under 5 eV.", "At 633 nm, depending on the polarisation, it reflects 65% across c and 56% along c, a contrast of 9 points.", "Between 0.5 and 5 eV, a small sphere of it in water absorbs with its most prominent peak at 3.80 eV, where its cross-section for each volume is 60 μm² per μm³ and ε is −2.7 + 5.8i for the polarisation that absorbs most. By 5 eV that cross-section has risen further, to 74. The sphere's plasmon needs ε₁ near −3.5 and a small ε₂.", "From 6.36 eV to 6.98 eV, ε₁ is negative for one polarisation and positive for another, and that is the widest of several such stretches. But to count as hyperbolic it has to be larger in size than ε₂ in both, and no such range is 0.05 eV wide. Within that stretch it comes nearest at 6.60 eV, where ε is −0.34 + 4.5i across c and 0.30 + 4.1i along c."]}, "run_times": {"this_property": ["r²SCAN single point with independent-particle optics (7 atoms, 675 k-points, 102 bands, k·p interpolation between the k-points): 69 s on 4 vCPUs (AMD EPYC)."]}}